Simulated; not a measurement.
{"formula": "Sc2ZrAlN", "space_group": "P4/mmm", "property": "orbital make-up of the electronic states", "method": {"name": "r²SCAN, with Löwdin's projections of the states", "program": "our DFT code", "known_error": "In our tests on 61 crystals, our DFT code and VASP agreed within 0.05 eV on a centre and 1 point on a share nine times in ten, but another choice of orbitals often changes a share by 10 to 60% of itself, and typically moves a centre by 0.1 eV, or by 0.3 for an early metal's d and 0.7 for a metal's p."}, "notes": ["Our DFT code projects the states on free atoms' orbitals, made orthogonal by Löwdin's method, and our own script averages over energy, so counts and shares are approximate.", "A shell's centre is the mean energy of the middle 80% of its filled states, over all its element's atoms, and its marks are the means around their 10% and 90% points. Its count includes its share of the bonds, so a formally empty shell has one too.", "What a shell has below the lowest energy that is counted, as in the 2s bands of N, O and F, is left out, so its count can be short.", "Energies are from the Fermi level, and states are counted down to −12 eV. A shell may have gaps between its marks, so its centre is a mean and needn't be a level. Weight in a distant band can pull a mark far out, and the centre too.", "Densities of states are of both spins, and are converged to about 5%, except beside narrow peaks and in dips. Those at the Fermi level are averaged over about 0.1 eV, so beside a steep edge they take in its tail.", "The rest of the states lies in shells that aren't named, such as most elements' outer s, or in no orbital, as between the atoms. Most metals' empty p shells aren't projected on, so their neighbours' counts and shares take in part of that weight.", "The d shell of Sc is wide enough to take in part of the neighbours' states, so its weight in the filled states and at the Fermi level can be too high."], "structure": {"cell": {"a": 4.384, "c": 4.469}, "sites": [["Sc", "2e", 0, 0.5, 0.5], ["Zr", "1a", 0, 0, 0], ["Al", "1c", 0.5, 0.5, 0], ["N", "1b", 0, 0, 0.5]], "relaxed_in": "r²SCAN", "starting_structure": "a calculated one from the Alexandria database"}, "values": {"filled_shells": {"Sc 3d": {"electrons_per_atom": 1.8, "centre_eV": -2.32, "lower_mark_eV": -5.5, "upper_mark_eV": -0.3}, "Zr 4d": {"electrons_per_atom": 2.9, "centre_eV": -2.38, "lower_mark_eV": -5.5, "upper_mark_eV": -0.4}, "Al 3p": {"electrons_per_atom": 2.6, "centre_eV": -2.22, "lower_mark_eV": -4.0, "upper_mark_eV": -1.6}, "N 2p": {"electrons_per_atom": 4.2, "centre_eV": -4.79, "lower_mark_eV": -6.1, "upper_mark_eV": -3.6}}, "states_at_the_fermi_level_per_eV_per_atom": 0.49, "mean_states_per_eV_per_atom_in_ranges_from_the_fermi_level": {"−1.5 to 0 eV": 0.31, "−0.3 to 0 eV": 0.45, "0 to 0.3 eV": 0.59, "0 to 1.5 eV": 0.93}, "shares_at_the_fermi_level_percent": {"Sc 3d": 55, "Zr 4d": 36, "N 2p": 2, "Al 3p": 1, "the rest": 6}, "states_at_the_fermi_level_per_eV_per_atom_of_its_element": {"Sc 3d": 0.67, "Zr 4d": 0.88, "Al 3p": 0.028, "N 2p": 0.043}}, "ground_state": {"method": "r²SCAN", "program": "our DFT code", "energy_above_hull_meV_per_atom": 36, "magnetic_order": "none"}, "notes_on_the_results": {"notes": ["Within 1.5 eV of the Fermi level the density of states, per eV and atom and averaged over about 0.1 eV, is highest (1.77) at +1.20 eV. It stays above half of that from +0.83 to +1.38 eV. Within 1.5 eV of the Fermi level it is lowest (0.16) at −1.15 eV."]}, "run_times": {"this_property": ["Our DFT code, r²SCAN single point with density of states (5 atoms, 8×8×8 k-mesh, 15×15×15 k-mesh for the density of states): 19 s on 4 vCPUs (AMD EPYC)."]}}